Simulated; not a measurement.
{"formula": "IrB3", "space_group": "P6_3/mmc", "property": "Bader charges", "method": {"name": "r²SCAN, with Bader's analysis of the density", "program": "our DFT code", "known_error": "In our tests on over 100 crystals, our DFT code's and VASP's mean charges of an element differed by 0.01 e in the median, and by about 0.3 e at most, in perchlorates, where our DFT code's match a calculation with all the electrons."}, "notes": ["Sites are numbered by element in the order of the structure's list, and are given only where an element's atoms differ by 0.05 e or more.", "A Bader charge is not an oxidation state: in a salt it's usually smaller, and in an alloy it also counts how the atoms share the space.", "Our own script averages the atoms' charges, and gives any maximum of the density on a bond between two like atoms of a non-metal or metalloid to those atoms.", "Electrons between the atoms, as in an electride, count as an atom's unless the density has a maximum there.", "The values leave out spin–orbit coupling."], "values": {"mean_charges_e": {"Ir": -0.04, "B": 0.01}, "charges_of_unlike_sites_e": {"B1": 0.16, "B2": -0.06}, "mean_basin_volumes_Å3": {"Ir": 14.4, "B": 6.6}}, "structure": {"cell": {"a": 2.93, "c": 9.179}, "sites": [["Ir", "2a", 0, 0, 0], ["B", "2b", 0, 0, 0.25], ["B", "4f", "1/3", "2/3", 0.1636]], "relaxed_in": "r²SCAN", "starting_structure": "a calculated one from the Open Quantum Materials Database"}, "ground_state": {"method": "r²SCAN", "program": "our DFT code", "energy_above_hull_meV_per_atom": 110, "magnetic_order": "none"}, "run_times": {"this_property": ["Our DFT code, r²SCAN single point with Bader charges (8 atoms, 1,734 k-points): 22 s on 4 vCPUs (AMD EPYC)."]}}